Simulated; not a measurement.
{"formula": "CaMnF6", "space_group": "Fm-3m", "property": "magnetic ground state among collinear orders", "method": {"name": "r²SCAN+U (U = 1.7 eV on Mn)", "program": "dft", "known_error": "On oxides and halides with a U in our tests, it told rightly whether a magnet has a net moment or is an antiferromagnet in 158 of 184, missed measured ordered moments by 0.3 μB on average, and gave an order to 10 of 11 that really have none. Its competing phases and elements may have used any of our builds. Put on one zero, their energies agreed within 0.13 meV per atom in nine of ten, but about one magnetic run in fifty ended in another state."}, "notes": ["The moments are spins alone, and a site's is that within a sphere whose radius is about 0.4 of its atom's shortest bond.", "In our tests on five chlorides and bromides, the gap in r²SCAN with a U was up to 1.5 eV too narrow. We have tested no fluoride, whose gap may be several eV too narrow."], "caution": "Some of these results are doubtful; see the notes after them.", "values": {"magnetic_order": "antiferromagnetic", "kind_of_order_is_decided_in_this_method": true, "net_moment_μB_per_formula_unit": 0.0, "site_moments_μB": {"Mn": [2.48, -2.48]}, "list_of_orders": [{"order": "the ground state's order (spins opposed in 2/3 of the Mn–Mn pairs at 5.73 Å)", "energy_meV_per_magnetic_atom": -0.8}, {"order": "spins opposed in half of the Mn–Mn pairs at 5.73 Å", "energy_meV_per_magnetic_atom": -0.7}, {"order": "parallel spins", "energy_meV_per_magnetic_atom": 0}, {"order": "no moments", "energy_meV_per_magnetic_atom": 3849}]}, "structure": {"cell": {"a": 8.097}, "sites": [["Ca", "4a", 0, 0, 0], ["Mn", "4b", 0.5, 0.5, 0.5], ["F", "24e", 0.277, 0, 0]], "relaxed_in": "r²SCAN+U (U = 1.7 eV on Mn)", "starting_structure": "a calculated one from the Alexandria database"}, "ground_state": {"method": "r²SCAN+U", "program": "dft", "energy_above_hull_meV_per_atom": 12}, "notes_on_the_results": {"notes": ["By their coarse meshes of k-points, the list's energies can be several meV off.", "The lowest orders that were compared lie within 1 meV per magnetic atom of each other, so in this method the crystal would order only below about 10 K, if at all, unless other pairs of spins couple more strongly.", "The crystal lies 12 meV per atom above another structure of this formula, one from the Materials Project in space group R-3.", "Spins are opposed in 2/3 of the Mn–Mn pairs at 5.73 Å and in none at 8.10 Å. The spins form alternating (100) layers, 4.0 Å apart.", "This is the lowest state found from four collinear starts. The list's distances and energies, per Mn, are from rougher runs with fewer k-points, on the structure relaxed from parallel spins. With the full k-points, and relaxed only where that promised a gain, this state lies 0.8 meV per Mn below parallel spins. Relaxing this order promised next to no gain, so its structure is the one to which the parallel start relaxed. In the list, the state at +3849 is a metal."]}}